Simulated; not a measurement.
{"formula": "BiSbS3", "space_group": "Pnma", "property": "electronic permittivity and Born charges", "method": {"name": "HSE06 perturbation theory, with the ions held, on the structure from r²SCAN+rVV10", "program": "dft", "known_error": "In our tests of HSE06 on 19 crystals without moments, the electronic permittivity was typically 2% from the measured one, and at worst 35% too low."}, "notes": ["Those differ slightly, which adds to the error of any difference between the runs, and can by itself fail a check.", "The indices and the reflectance, at normal incidence, hold well below the gap and above the vibrations, and the polarisability is by Clausius and Mossotti's relation. A single permittivity is a mean over directions, and the single index and the reflectance follow from the mean electronic permittivity. The principal indices are listed lowest first, and the birefringence is their spread.", "Tensors have x along a and y in the plane of a and b, and a Born tensor is that of the atom at its site's listed position, with a row for each direction of the field. An element's sites are numbered in the structure's order.", "The structure's stability wasn't tested in HSE06.", "The values leave out spin–orbit coupling.", "The remaining notes are on the crystal's structure and ground state.", "Without spin–orbit coupling, the gap in r²SCAN+rVV10 of a compound of Pb, Bi or Po can be far wider than the real one, as it is in PbTe and Bi₂Te₃.", "With spin–orbit coupling a gap in r²SCAN+rVV10 is usually too narrow, so it needn't be nearer the real one than the gap without."], "caution": "Some of these results are doubtful; see the notes after them.", "structure": {"cell": {"a": 11.317, "b": 3.932, "c": 11.14}, "sites": [["Bi", "4c", 0.0083, 0.25, 0.1695], ["Sb", "4c", 0.3481, 0.25, 0.9595], ["S", "4c", 0.0501, 0.25, 0.624], ["S", "4c", 0.2069, 0.25, 0.3097], ["S", "4c", 0.3775, 0.25, 0.56]], "relaxed_in": "r²SCAN+rVV10", "starting_structure": "a calculated one from the Materials Project"}, "values": {"electronic_permittivity": 11.0, "refractive_index": 3.31, "principal_refractive_indices": [2.888, 3.452, 3.552], "birefringence": 0.664, "reflectance_below_the_gap": 0.287, "electronic_polarisability_Å3_per_formula_unit": 22.7, "electronic_permittivity_tensor": [[8.34, 0, 0], [0, 12.6, 0], [0, 0, 11.9]], "born_charges_e": [{"site": "Bi", "mean": 5.13, "tensor": [[3.17, 0, 0.39], [0, 5.13, 0], [1.5, 0, 7.08]]}, {"site": "Sb", "mean": 4.5, "tensor": [[2.82, 0, 0.28], [0, 6.81, 0], [0.5, 0, 3.86]]}, {"site": "S1", "mean": -3.22, "tensor": [[-2.07, 0, 0.69], [0, -3.79, 0], [0.71, 0, -3.81]]}, {"site": "S2", "mean": -3.16, "tensor": [[-2.25, 0, -0.25], [0, -4.13, 0], [-1.2, 0, -3.12]]}, {"site": "S3", "mean": -3.24, "tensor": [[-1.68, 0, -0.2], [0, -4.03, 0], [-0.27, 0, -4.01]]}]}, "ground_state": {"method": "r²SCAN+rVV10", "program": "dft", "energy_above_hull_meV_per_atom": 2, "magnetic_order": "none"}, "notes_on_the_results": {"notes": ["The field's first k-mesh was too coarse, so HSE06's response is from a finer one.", "Light that passes straight through the layers has indices of 3.452 and 3.552, which differ by 0.099.", "Where the gap without exact exchange is narrow or closed, as it is here, HSE06's electronic permittivity can be far off. In our test on PbS, as HSE06 relaxed it, it was 24% too low."]}, "run_times": {"this_property": ["HSE06 single point (20 atoms, 20 k-points): 24 s on 16 vCPUs (AMD EPYC).", "HSE06 DFPT permittivity and Born charges with their ground state (20 atoms, 20 k-points): 28 min on 32 vCPUs (AMD EPYC).", "r²SCAN DFPT permittivity and Born charges with their ground state (20 atoms, 20 k-points): 1.9 min on 16 vCPUs (AMD EPYC).", "r²SCAN DFPT permittivity and Born charges with their ground state (20 atoms, 48 k-points, further k-points of its own for the field's response): 5.0 min on 4 vCPUs (Intel Xeon Platinum 8259CL).", "HSE06 DFPT permittivity and Born charges with their ground state (20 atoms, 108 k-points, further k-points of its own for the field's response): 7.4 min on 32 vCPUs (Intel Xeon).", "Together these used 20 vCPU-hours."]}}